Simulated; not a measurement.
{"formula": "Y5Zr", "space_group": "Cm", "property": "orbital make-up of the electronic states", "method": {"name": "r²SCAN, with Löwdin's projections of the states", "program": "our DFT code", "known_error": "In our tests on 61 crystals, our DFT code and VASP agreed within 0.05 eV on a centre and 1 point on a share nine times in ten, but another choice of orbitals often changes a share by 10 to 60% of itself, and typically moves a centre by 0.1 eV, or by 0.3 for an early metal's d and 0.7 for a metal's p."}, "notes": ["Our DFT code projects the states on free atoms' orbitals, made orthogonal by Löwdin's method, and our own script averages over energy, so counts and shares are approximate.", "A shell's centre is the mean energy of the middle 80% of its filled states, over all its element's atoms, and its marks are the means around their 10% and 90% points. Its count includes its share of the bonds, so a formally empty shell has one too.", "Energies are from the Fermi level, and states are counted down to −17 eV. A shell may have gaps between its marks, so its centre is a mean and needn't be a level. Weight in a distant band can pull a mark far out, and the centre too.", "Densities of states are of both spins, and are converged to about 5%, except beside narrow peaks and in dips. Those at the Fermi level are averaged over about 0.1 eV, so beside a steep edge they take in its tail.", "The rest of the states lies in shells that aren't named, such as most elements' outer s, or in no orbital, as between the atoms. Most metals' empty p shells aren't projected on, so their neighbours' counts and shares take in part of that weight.", "The d shell of Y is wide enough to take in part of the neighbours' states, so its weight in the filled states and at the Fermi level can be too high.", "The remaining notes are on the crystal's structure and ground state.", "r²SCAN can give a metal moments that are too large, or that the real one lacks, and can choose the wrong order."], "structure": {"cell": {"a": 12.944, "b": 3.584, "c": 8.402, "beta": 104.09}, "sites": [["Y", "2a", 0, 0, 0], ["Y", "2a", 0.0619, 0, 0.5771], ["Y", "2a", 0.3322, 0, 0.646], ["Y", "2a", 0.3759, 0, 0.2655], ["Y", "2a", 0.7193, 0, 0.9306], ["Zr", "2a", 0.6655, 0, 0.3158]], "relaxed_in": "r²SCAN", "starting_structure": "a calculated one from the Alexandria database"}, "values": {"filled_shells": {"Y 4d": {"electrons_per_atom": 2.1, "centre_eV": -1.09, "lower_mark_eV": -2.2, "upper_mark_eV": -0.3}, "Zr 4d": {"electrons_per_atom": 3.0, "centre_eV": -1.01, "lower_mark_eV": -2.0, "upper_mark_eV": -0.3}}, "states_at_the_fermi_level_per_eV_per_atom": 0.88, "mean_states_per_eV_per_atom_in_ranges_from_the_fermi_level": {"−1.5 to 0 eV": 1.24, "−0.3 to 0 eV": 0.84, "0 to 0.3 eV": 1.15, "0 to 1.5 eV": 1.53}, "shares_at_the_fermi_level_percent": {"Y 4d": 69, "Zr 4d": 20, "the rest": 11}, "states_at_the_fermi_level_per_eV_per_atom_of_its_element": {"Y 4d": 0.73, "Zr 4d": 1.05}}, "ground_state": {"method": "r²SCAN", "program": "our DFT code", "energy_above_hull_meV_per_atom": 69, "magnetic_order": "antiferromagnetic"}, "notes_on_the_results": {"notes": ["Within 1.5 eV of the Fermi level the density of states, per eV and atom and averaged over about 0.1 eV, is highest (2.07) at +1.30 eV. Within 1.5 eV of the Fermi level it is lowest (0.78) at −0.10 eV."]}, "run_times": {"this_property": ["Our DFT code, r²SCAN single point with density of states (12 atoms, 150 k-points, 864-point k-mesh for the density of states, spin-polarised): 4.8 min on 16 vCPUs (AMD EPYC)."]}}